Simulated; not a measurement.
{"formula": "NaBiO3", "space_group": "R-3", "property": "the gap in a hybrid that is tuned to an exact condition in this crystal", "method": {"name": "an optimally tuned hybrid, starting from the crystal as relaxed in r²SCAN", "program": "Our DFT code; Quantum ESPRESSO 7.5 and the patched development version 8.0dev_s227 for the tuning; Wannier90 4.0.3", "run_in": "an optimally tuned hybrid with spin–orbit coupling", "in_general": "It is a PBE-based variant of Wing et al.'s hybrid (arXiv:2012.03278). Exact exchange has a share 1/ε∞ at long range. At short range it is tuned until removing an electron from a valence Wannier function costs its level's depth. Elements beyond Ni bring spin–orbit coupling. On 16 simple solids' measured cells, ours missed measured gaps by 0.13 eV on average, 0.4 at worst, allowing for omitted zero-point motion. Quantum ESPRESSO gives the energies, Wannier90 the function, pydefect the images' term and our DFT code the bands. Our own scripts find the share and the function's level and spread, and take spin–orbit coupling and off-mesh edges from a simpler hybrid.", "caveats": ["With r²SCAN's permittivity in place of a hybrid's, this version's gaps lay 0.1 eV under the published method's on average in 16 solids, and 0.3 eV under at most."]}, "notes": ["The crystal as relaxed in r²SCAN was calculated, with no atom moved, in a hybrid based on PBE whose share of exact exchange changes smoothly with the distance between electrons, from one value to another, and is half-way at 1.3 Å. That distance, set by a range parameter of 0.2 per bohr, is held fixed. Quantum ESPRESSO and Wannier90 tuned the share, and our DFT code gave the bands.", "The share at short range was tuned on a Wannier function of the topmost isolated valence bands (8 per formula unit), the one whose mean level was highest in a first trial. Its centre is at O, and its spread is 0.93 Å².", "None of the solids behind this hybrid's stated error has an element beyond Ba, so its error here may be larger."], "structure": {"cell": {"a": 5.586, "c": 15.893}, "sites": [["Na", "6c", 0, 0, 0.1388], ["Bi", "6c", 0, 0, 0.3433], ["O", "18f", 0.0169, 0.3869, 0.9254]], "relaxed_in": "r²SCAN", "starting_structure": "a measured one from the Crystallography Open Database"}, "values": {"band_gap_by_the_optimally_tuned_hybrid_in_eV": 3.17, "excess_of_the_least_direct_gap_over_the_band_gap_by_the_optimally_tuned_hybrid_in_eV": 0.08, "tuned_share_of_exact_exchange_at_short_range_in_%": 19.4, "spread_of_the_Wannier_function_that_it's_tuned_on_in_Å²": 0.93}, "notes_on_the_results": {"notes": ["At long range the share is 24.9%, the inverse of the electronic permittivity, which by perturbation theory in r²SCAN is 4.01, the mean of the principal values 3.06, 4.49 and 4.49.", "In exact theory, taking an electron out of the highest filled level costs just that level's depth. A solid's bands are too spread out to show whether a hybrid obeys this, so it is asked of the function. In a cell of 40 atoms, with 0.63 eV added for the hole's periodic images, taking the electron out cost 0.02 eV more than the depth at a share of 19%, and 0.51 eV less than the depth at a share of 30%. A straight line through those gives the tuned share, 19.4%. An error of a tenth in the images' term would move that by 1.3 points.", "Band gap in the tuned hybrid, with spin–orbit coupling: 3.17 eV, indirect, from a point near k = (0.56, −0.39, 0.28) to Γ. The least direct gap is 3.26 eV, at Γ. Without the coupling the band gap is 3.14 eV. Here k is in the reciprocal axes of the conventional cell."]}, "run_times": {"this_calculation": ["Our DFT code, r²SCAN DFPT permittivity and Born charges with their ground state (10 atoms, 100 k-points, 100-point k-mesh for the density and further k-points of its own for the field's response): 8 s on 16 vCPUs (AMD EPYC).", "pydefect, image-charge correction: 2 s on 4 vCPUs (Intel Xeon).", "Our DFT code, PBE-based global hybrid single point with band energies (10 atoms, 4×4×4 k-mesh, bands at 2 k-points): 19 s on 16 vCPUs (AMD EPYC).", "Our DFT code, range-separated hybrid single point (10 atoms, 4×4×4 k-mesh): 16 s on 16 vCPUs (AMD EPYC).", "Our DFT code, r²SCAN+SOC single point with band energies (10 atoms, 50 k-points, with a search for the band edges over many further k-points): 5 s on 16 vCPUs (AMD EPYC).", "Our DFT code, PBE-based global hybrid+SOC single point with band energies (10 atoms, 4×4×4 k-mesh, bands at 2 k-points): 75 s on 16 vCPUs (AMD EPYC)."]}}